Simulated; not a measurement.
{"material": "amorphous SiO₂/largely crystalline HfO₂ with an oxide layer of 50% Li and 50% Sn, at 3.6×10¹⁴ cations/cm²", "family": "thinner and thicker dipole layers between amorphous silica and largely crystalline hafnia", "design": {"dopant": "Sn", "codopant": "Li", "share": 50, "cations": 4}, "added_cations_1e14_per_cm2": {"Li": 1.81, "Sn": 1.81}, "method": "Learned potentials made this structure. NEP89 quenched the two films, and PET-MAD relaxed them, and then, with every mass set to 25 u, melted the middle of the stack at 5000 K, held it at 3200 K for 4.5 ps, cooled it to 1400 K in 9 ps and then to 100 K, and relaxed it. r²SCAN at 500 eV (PAW, Γ point, dipole correction) then relaxed it for up to 12 steps, towards 0.12 eV/Å. Atoms tagged 0 stayed where the potentials put them, and those tagged 2 moved as one body. The undoped stacks' and crystalline oxides' values were calculated beforehand in the DFT code, with the same PAW files. A threshold shift is the vacuum step of a blank, which is the same stack with a layer of HfO₂, less this stack's. The blank's layer has as many cations as this one. What HSE06 adds to the blank is taken from a blank with eight. No cell was tested for whether bonds still join the silica to the hafnia.", "check_against_measurements": "At this dose the method failed its check. With La, Al and Y, mean shifts from the blank were 0.165 V off, where predicting no shift gives 0.166, though the three came out in the measured order. From the stack with no layer, which wasn't the check's zero, they were 0.05 V off. The measured values were interpolated or scaled from other doses, and the other elements and quantities are unchecked at this one. No measured shift was compared for Li. No measured shift was compared for Sn.", "limits": "There is no silicon channel, gate metal or fixed charge, and the layer was put at the interface by hand. The potentials have no explicit long-range electrostatics. PET-MAD's energies favour large dipoles more than r²SCAN's do, so it probably exaggerates differences between layers. The slab's free faces can set its gap. The melt's height is fixed by an assumed volume for each oxide, which the added thickness mostly repeats.", "note": "This is one small glass. Its step scatters from glass to glass by 0.6 to 1.2 V, depending on the layer, so only the mean of many is a prediction. A state's shares are as the DFT code divides it among the atoms, and another division would give other shares.", "zero_of_the_shifts": "The blank only adds HfO₂ to HfO₂, which should shift nothing, yet its vacuum step lies 0.21 ± 0.05 V from that of the stack with no layer, for an unknown cause. So the zero of these shifts is unsure by about that much, and those from the blank were mostly more negative than the measured ones.", "threshold_shift_of_all_cells_V": {"mean": -0.306, "standard_error": 0.077, "cells": 124, "mean_from_the_stack_with_no_layer": -0.094}, "r2SCAN": {"vacuum_step_hafnia_less_silica_eV": -0.452, "slab_gap_eV": 2.795, "highest_filled_state_shares": {"O": 0.96, "Si": 0.0, "Hf": 0.04, "Sn": 0.0, "Li": 0.0}, "lowest_empty_state_shares": {"O": 0.54, "Si": 0.08, "Hf": 0.03, "Sn": 0.34, "Li": 0.01}, "threshold_shift_V": -1.54, "largest_force_left_eV_per_angstrom": 2.473, "dopants": {"Li": {"effective_coordination_number": 3.13, "oxygen_bond_angstrom": 2.055, "share_of_its_oxygens_on_Si": 0.75, "share_of_its_oxygens_on_Hf": 0.5}, "Sn": {"effective_coordination_number": 4.95, "oxygen_bond_angstrom": 2.053, "share_of_its_oxygens_on_Si": 0.8, "share_of_its_oxygens_on_Hf": 0.5}}, "Si_O_Si_bridges": 41, "oxygens_on_one_Si": 14, "O_O_bonds": 0}, "structure_from_the_learned_potentials": {"cell_angstrom": [10.5, 10.5, 27.0], "elements": "O O O Si O Si O Si O O O Si Si O Si O Si O O Si O O O Si Si O O O Si Si O Si O Si O Si O Si O Si O O Si O Si O O O O Si O O O O O O O O O O Si O Si O Si O O O O O Si O Hf Hf O Hf O O O O O O Hf O Hf Hf O Hf O Hf O O O O O Hf Hf Hf O O Hf O Hf O O O O Hf Hf O O O Hf O O O Hf O O Hf O O O Hf O O O O O O Hf O Hf O O O Hf O O Hf O O Hf O Sn O O O O Li Li Sn O", "tags": "111010011010001111101001000000111001010101100100101101010011110010001110222112122122121111221112111212121121212122121122212221212111212212121221111111111", "positions_angstrom": [[2.942, 5.713, 9.884], [3.508, 2.122, 12.574], [4.873, 0.25, 9.816], [3.048, 6.274, 8.372], [5.644, 5.866, 9.751], [3.704, 4.766, 5.907], [3.866, 1.414, 7.418], [5.296, 9.569, 10.864], [1.306, 7.926, 10.992], [5.513, 8.206, 5.292], [6.596, 4.634, 12.246], [8.765, 9.824, 6.225], [5.03, 0.634, 8.234], [2.208, 0.648, 5.469], [2.31, 9.186, 11.143], [6.099, 9.992, 12.236], [5.641, 7.273, 8.923], [4.413, 10.462, 14.238], [8.389, 1.404, 9.759], [8.962, 6.721, 6.416], [2.663, 7.497, 13.802], [8.94, 5.704, 7.696], [10.147, 10.12, 5.381], [4.359, 5.516, 10.68], [7.987, 1.631, 8.212], [7.657, 6.452, 5.446], [0.04, 3.918, 8.853], [5.44, 9.821, 7.343], [5.764, 9.775, 5.736], [8.961, 4.293, 8.493], [3.875, 9.008, 11.457], [4.17, 7.067, 13.4], [0.679, 1.469, 8.729], [3.611, 1.467, 5.817], [2.461, 5.691, 5.304], [9.3, 6.238, 13.336], [8.666, 0.412, 7.415], [8.976, 1.525, 11.254], [1.766, 6.825, 7.551], [0.845, 10.378, 8.953], [6.324, 6.992, 7.49], [8.093, 4.347, 9.883], [2.946, 3.33, 11.668], [6.371, 1.542, 8.285], [6.106, 6.777, 5.884], [9.098, 0.166, 12.125], [8.414, 3.063, 7.563], [5.112, 5.533, 5.481], [10.088, 9.696, 9.706], [1.471, 6.856, 5.942], [6.106, 8.454, 9.961], [2.182, 10.163, 9.86], [4.819, 0.511, 5.141], [4.377, 3.956, 11.11], [8.879, 8.308, 6.821], [8.008, 2.654, 11.966], [3.632, 4.993, 7.528], [3.628, 3.132, 5.495], [2.214, 4.433, 12.576], [10.383, 2.322, 11.094], [5.797, 9.63, 13.879], [4.354, 5.7, 14.297], [1.202, 9.896, 5.887], [1.726, 8.403, 5.408], [8.009, 4.254, 11.512], [1.096, 9.805, 7.492], [4.09, 7.516, 8.571], [7.354, 10.024, 5.408], [9.342, 7.829, 12.868], [2.177, 2.973, 10.297], [0.698, 2.719, 9.74], [10.402, 6.494, 5.674], [4.124, 9.398, 21.425], [9.38, 9.393, 21.438], [5.27, 0.645, 21.859], [3.673, 9.4, 17.851], [1.611, 4.232, 18.167], [0.344, 2.393, 20.041], [0.124, 5.797, 14.153], [5.596, 5.897, 20.04], [5.266, 4.148, 21.855], [1.867, 6.006, 16.312], [4.12, 5.894, 21.425], [8.126, 2.393, 19.854], [3.713, 1.906, 14.591], [1.461, 0.645, 20.323], [6.939, 3.959, 18.295], [2.011, 5.289, 14.363], [5.351, 8.053, 13.835], [7.68, 5.864, 17.616], [0.347, 9.395, 20.042], [8.121, 5.897, 19.854], [10.482, 2.127, 17.033], [9.254, 6.902, 16.887], [5.253, 9.96, 17.006], [1.456, 7.644, 20.319], [5.73, 3.146, 16.77], [1.897, 2.356, 17.064], [6.955, 7.72, 18.12], [2.83, 0.65, 21.798], [2.089, 9.549, 14.469], [0.023, 7.639, 21.853], [0.25, 5.855, 17.563], [5.266, 7.645, 21.856], [5.401, 3.183, 14.626], [7.117, 0.823, 18.248], [8.084, 0.645, 21.816], [3.273, 5.835, 17.811], [4.121, 2.394, 21.427], [2.512, 8.97, 16.338], [2.869, 5.891, 19.836], [7.95, 6.116, 14.21], [1.458, 4.143, 20.32], [2.875, 9.406, 19.838], [7.544, 2.464, 16.196], [5.601, 9.398, 20.046], [8.64, 2.442, 17.756], [4.056, 1.948, 16.649], [2.827, 4.146, 21.794], [9.378, 2.391, 21.437], [0.341, 5.892, 20.037], [9.169, 9.974, 17.134], [8.081, 7.646, 21.811], [6.712, 4.146, 20.336], [0.023, 4.142, 21.855], [6.468, 5.144, 16.163], [2.874, 2.393, 19.837], [2.042, 0.934, 15.188], [2.827, 7.647, 21.788], [1.742, 0.366, 18.04], [7.187, 9.6, 17.221], [7.037, 9.712, 14.932], [9.376, 5.891, 21.436], [1.524, 9.896, 12.448], [8.08, 4.144, 21.81], [8.13, 9.403, 19.855], [0.496, 9.377, 17.164], [0.028, 0.642, 21.858], [1.084, 7.654, 18.237], [6.716, 0.646, 20.34], [4.398, 6.543, 11.903], [5.6, 2.395, 20.047], [6.711, 7.646, 20.337], [0.29, 9.212, 15.136], [10.184, 9.052, 11.581], [4.165, 7.536, 18.035], [4.413, 4.39, 17.632], [2.322, 3.498, 15.292], [9.313, 4.476, 17.749], [8.919, 9.248, 14.476], [5.656, 2.821, 12.053], [6.296, 4.999, 14.211], [9.182, 5.216, 12.057]]}, "structure_after_r2SCAN": {"cell_angstrom": [10.5, 10.5, 27.0], "elements": "O O O Si O Si O Si O O O Si Si O Si O Si O O Si O O O Si Si O O O Si Si O Si O Si O Si O Si O Si O O Si O Si O O O O Si O O O O O O O O O O Si O Si O Si O O O O O Si O Hf Hf O Hf O O O O O O Hf O Hf Hf O Hf O Hf O O O O O Hf Hf Hf O O Hf O Hf O O O O Hf Hf O O O Hf O O O Hf O O Hf O O O Hf O O O O O O Hf O Hf O O O Hf O O Hf O O Hf O Sn O O O O Li Li Sn O", "tags": "111010011010001111101001000000111001010101100100101101010011110010001110222112122122121111221112111212121121212122121122212221212111212212121221111111111", "positions_angstrom": [[2.98, 5.693, 9.872], [3.598, 2.116, 12.39], [4.864, 0.273, 9.8], [3.048, 6.274, 8.372], [5.711, 5.821, 9.655], [3.704, 4.766, 5.907], [3.866, 1.414, 7.418], [5.293, 9.55, 10.778], [1.3, 7.839, 10.932], [5.513, 8.206, 5.292], [6.728, 4.699, 12.382], [8.765, 9.824, 6.225], [5.03, 0.634, 8.234], [2.208, 0.648, 5.469], [2.306, 9.1, 11.013], [6.183, 9.99, 12.068], [5.646, 7.258, 8.903], [4.565, 10.524, 14.023], [8.387, 1.403, 9.76], [8.962, 6.721, 6.416], [2.771, 7.691, 13.525], [8.94, 5.704, 7.696], [10.147, 10.12, 5.381], [4.433, 5.518, 10.606], [7.987, 1.631, 8.212], [7.657, 6.452, 5.446], [0.04, 3.918, 8.853], [5.44, 9.821, 7.343], [5.764, 9.775, 5.736], [8.961, 4.293, 8.493], [3.876, 9.019, 11.39], [4.26, 7.168, 13.212], [0.622, 1.431, 8.734], [3.611, 1.467, 5.817], [2.461, 5.691, 5.304], [9.368, 6.22, 13.635], [8.666, 0.412, 7.415], [8.998, 1.499, 11.256], [1.766, 6.825, 7.551], [0.823, 10.346, 8.947], [6.324, 6.992, 7.49], [8.28, 4.448, 10.025], [3.009, 3.314, 11.518], [6.371, 1.542, 8.285], [6.106, 6.777, 5.884], [9.145, 0.147, 12.132], [8.414, 3.063, 7.563], [5.112, 5.533, 5.481], [10.081, 9.642, 9.722], [1.471, 6.856, 5.942], [6.125, 8.46, 9.89], [2.211, 10.074, 9.734], [4.819, 0.511, 5.141], [4.466, 3.96, 11.02], [8.879, 8.308, 6.821], [7.993, 2.63, 11.94], [3.632, 4.993, 7.528], [3.628, 3.132, 5.495], [2.2, 4.431, 12.36], [10.397, 2.305, 11.083], [5.909, 9.66, 13.697], [4.288, 5.704, 13.979], [1.202, 9.896, 5.887], [1.726, 8.403, 5.408], [8.135, 4.27, 11.66], [1.096, 9.805, 7.492], [4.09, 7.516, 8.571], [7.354, 10.024, 5.408], [9.346, 7.661, 12.807], [2.213, 2.941, 10.172], [0.697, 2.699, 9.715], [10.402, 6.494, 5.674], [4.099, 9.677, 20.887], [9.356, 9.672, 20.899], [5.246, 0.924, 21.321], [3.79, 9.703, 17.397], [1.643, 4.652, 17.688], [0.32, 2.672, 19.502], [0.211, 5.993, 14.605], [5.571, 6.176, 19.502], [5.242, 4.426, 21.316], [2.39, 6.304, 15.936], [4.095, 6.173, 20.886], [8.102, 2.672, 19.316], [3.734, 1.846, 14.4], [1.437, 0.924, 19.784], [7.002, 4.265, 17.785], [2.22, 5.267, 14.153], [5.494, 8.071, 13.717], [7.739, 6.185, 17.069], [0.323, 9.674, 19.504], [8.097, 6.175, 19.315], [10.665, 2.689, 16.477], [9.362, 7.581, 16.545], [5.459, 9.882, 16.437], [1.432, 7.922, 19.78], [5.684, 2.895, 16.804], [2.084, 2.75, 16.986], [6.999, 7.973, 17.693], [2.806, 0.928, 21.259], [2.008, 9.637, 14.171], [-0.001, 7.918, 21.314], [0.369, 6.254, 16.63], [5.242, 7.924, 21.317], [5.305, 3.202, 14.793], [6.886, 1.227, 17.57], [8.06, 0.924, 21.277], [3.634, 5.968, 17.413], [4.096, 2.673, 20.888], [2.437, 9.274, 16.088], [2.845, 6.17, 19.297], [8.07, 6.022, 14.599], [1.433, 4.422, 19.781], [2.851, 9.685, 19.299], [7.59, 3.097, 15.68], [5.577, 9.677, 19.507], [8.819, 2.842, 17.132], [3.885, 1.637, 16.532], [2.802, 4.425, 21.255], [9.354, 2.669, 20.898], [0.317, 6.171, 19.498], [9.174, 10.636, 16.599], [8.057, 7.924, 21.272], [6.687, 4.424, 19.798], [-0.001, 4.421, 21.316], [5.895, 5.838, 16.146], [2.849, 2.672, 19.298], [1.988, 1.062, 14.601], [2.803, 7.926, 21.249], [1.522, 0.695, 17.686], [7.327, 9.761, 16.785], [7.252, 9.86, 14.627], [9.351, 6.17, 20.898], [1.456, 9.919, 12.198], [8.056, 4.423, 21.272], [8.106, 9.682, 19.316], [0.389, 9.605, 16.863], [0.003, 0.921, 21.319], [1.11, 7.862, 17.742], [6.691, 0.925, 19.801], [4.556, 6.644, 11.725], [5.576, 2.674, 19.508], [6.686, 7.925, 19.799], [0.212, 9.429, 14.817], [10.175, 8.964, 11.582], [4.18, 7.851, 17.723], [4.192, 4.049, 17.43], [2.49, 3.615, 15.117], [9.397, 4.945, 17.124], [9.095, 10.379, 14.442], [5.854, 2.707, 11.66], [6.285, 4.955, 14.345], [9.325, 4.982, 12.507]]}, "run_times": ["melt and quench of 2 cells with the learned potential PET-MAD, 64 runs (153 atoms): 2,410 to 6,810 s each on 4 vCPUs (AMD EPYC, Intel Xeon).", "r²SCAN relaxation, 128 runs (153 atoms): 100 to 807 s each on 16 vCPUs (AMD EPYC, Intel Xeon).", "HSE06 single point, 4 runs (153 atoms): 536 to 932 s each on 16 vCPUs (AMD EPYC, Intel Xeon)."]}